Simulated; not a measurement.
{"formula": "LaMgRh4", "space_group": "F-43m", "property": "optical response and colour of a metal", "method": {"name": "r²SCAN", "program": "dft", "known_error": "In our tests on 21 metals, its reflectance near 633 nm missed the measured one by 4 percentage points in the median, but by 19 to 28 in copper, TiN and AuAl₂, and in an earlier test by 38 in VN."}, "notes": ["The spectrum is that of independent particles, without local fields or spin–orbit coupling. The free electrons' damping isn't calculated, but taken as 0.1 eV. The transitions between bands are smeared by 0.1 eV, and their lifetimes, which would smooth peaks and dips, are left out.", "A reflectance is a flat surface's at normal incidence, and the colour is that of its mirror reflection in daylight. They and ε are means over polarisations. The film is free-standing and has that mean ε, and the sunlight is AM1.5G. The sphere is far smaller than the wavelength, and a value for a range is a mean over photon energy. The dip is the lowest clear local minimum from 390 to 750 nm, and its place is only rough.", "r²SCAN misplaces the f levels of La, so the transitions from or to them are unreliable.", "The lowest plasmon is taken as the first energy at which ε₁ rises through zero with an ε₂ under 2, or under 5 if that zero is sharp. The strongest peak of energy loss can lie far higher. Over 8 eV ε₁ often grazes zero, so the plasmon can be many eV wide, and another zero could have counted. Its energy hasn't been tested against measurement."], "structure": {"cell": {"a": 7.499}, "sites": [["La", "4a", 0, 0, 0], ["Mg", "4c", 0.25, 0.25, 0.25], ["Rh", "16e", 0.6243, 0.6243, 0.6243]], "relaxed_in": "r²SCAN", "starting_structure": "a calculated one from the Alexandria database"}, "values": {"unscreened_plasma_energy_of_free_electrons_eV": 4.12, "lowest_plasmon_eV": 9.52, "interband_onset_eV": null, "reflectance_percent": {"450 nm": 58, "550 nm": 60, "633 nm": 64, "650 nm": 63}, "permittivity_at_633_nm": {"ε1": -9.3, "ε2": 20}, "dip_in_reflectance": {"wavelength_nm": 510, "reflectance_percent": 54}, "interband_ε2": {"0.5 eV": 71, "0.75 eV": 80, "1 eV": 70, "1.25 eV": 52, "1.5 eV": 25, "2 eV": 19, "3 eV": 11, "5 eV": 9.3}, "plasmonic_quality_−ε1/ε2_at_633_nm": 0.46, "colour_CIELAB": {"L*": 82, "a*": 4, "b*": 3, "C*": 5}, "sunlight_absorbed_by_an_opaque_piece_percent": 33, "daylight_through_a_10_nm_film_percent": 26, "absorption_of_a_small_sphere_in_water_um2_per_um3": {"400 to 700 nm": 18, "700 to 1350 nm": 3.5}, "mean_interband_ε2_from_800_to_2500_nm": 61}, "ground_state": {"method": "r²SCAN", "program": "dft", "energy_above_hull_meV_per_atom": 66, "magnetic_order": "none"}, "notes_on_the_results": {"notes": ["With the transitions between bands, the lowest plasmon lies at 9.52 eV, where the mean ε₁ rises through zero and ε₂, with the free electrons' part, is 1.4.", "The mean ε₂ of the transitions between bands is already over 1 at 0.3 eV, the lowest energy that is looked at, so no onset is given. A clear window, in which it stays under 1 just above the plasmon, is looked for only where the plasmon lies under 5 eV.", "The absorption of a small sphere of it in water has no strong, clear peak between 0.5 and 5 eV, but rises to 57 μm² per μm³ by 5 eV. The sphere's plasmon needs ε₁ near −3.5 and a small ε₂."]}, "run_times": {"this_property": ["r²SCAN single point with independent-particle optics (6 atoms, 8×8×8 k-mesh, 110 bands, k·p interpolation between the k-points): 35 s on 4 vCPUs (AMD EPYC)."]}}